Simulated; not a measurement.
{"formula": "Ti2CoIr2CuAl2", "space_group": "P-4m2", "property": "electric field gradients and quadrupole couplings", "method": {"name": "r²SCAN", "program": "dft", "known_error": "These runs use the DFT code's usual PAW data, as the ground state did."}, "notes": ["The gradients are for atoms at rest. Vzz is the tensor's principal value of largest size. A coupling is the size of eQVzz/h, for the isotope's tabulated quadrupole moment Q (Stone, IAEA, INDC(NDS)-0833, 2021). A site's number counts its element's sites in the structure's order.", "Spin–orbit coupling is left out, which can move the gradients at and beside Ir. In our tests it moved some heavy elements' by next to nothing, and Bi's in Bi₂Se₃ by over half.", "The gradients are those of the magnetic state, whose order, uneven filling of the orbitals or slight distortion can give a site a gradient or an asymmetry that the structure's symmetry forbids. Where it makes a site's atoms differ, the largest is given. An NQR line leaves out the hyperfine field of that order, which would split it.", "The remaining notes are on the crystal's structure and ground state.", "r²SCAN puts the magnetic metals Cr, Fe and Co too low in energy beside many of their compounds, so one that has been made can seem unstable, most of all where that element is among its competing phases.", "r²SCAN can give a metal moments that are too large, or that the real one lacks, and can choose the wrong order."], "caution": "Some of these results are doubtful; see the notes after them.", "structure": {"cell": {"a": 4.262, "c": 6.035}, "sites": [["Ti", "2g", 0, 0.5, 0.2461], ["Co", "1a", 0, 0, 0], ["Ir", "1b", 0.5, 0.5, 0], ["Ir", "1d", 0, 0, 0.5], ["Cu", "1c", 0.5, 0.5, 0.5], ["Al", "2g", 0, 0.5, 0.7511]], "relaxed_in": "r²SCAN", "starting_structure": "a calculated one from the Open Quantum Materials Database"}, "values": {"sites": {"Ti": {"Vzz_1e21_V_per_m2": -0.47, "asymmetry": 0.94, "isotope": "49Ti", "quadrupole_coupling_size_MHz": 2.81, "highest_NQR_line_MHz": 0.545}, "Co": {"Vzz_1e21_V_per_m2": 0.09, "asymmetry": 0.0, "isotope": "59Co", "quadrupole_coupling_size_MHz": 0.874, "highest_NQR_line_MHz": 0.187}, "Ir1": {"Vzz_1e21_V_per_m2": 3.21, "asymmetry": 0.0, "Vzz_axis": "along c", "isotope": "191Ir", "quadrupole_coupling_size_MHz": 63.4, "highest_NQR_line_MHz": 31.7}, "Ir2": {"Vzz_1e21_V_per_m2": -3.43, "asymmetry": 0.0, "Vzz_axis": "along c", "isotope": "191Ir", "quadrupole_coupling_size_MHz": 67.7, "highest_NQR_line_MHz": 33.9}, "Cu": {"Vzz_1e21_V_per_m2": -0.32, "asymmetry": 0.0, "isotope": "63Cu", "quadrupole_coupling_size_MHz": 1.71, "highest_NQR_line_MHz": 0.855}, "Al": {"Vzz_1e21_V_per_m2": -0.25, "asymmetry": 0.85, "isotope": "27Al", "quadrupole_coupling_size_MHz": 0.884, "highest_NQR_line_MHz": 0.24}}}, "ground_state": {"method": "r²SCAN", "program": "dft", "energy_above_hull_meV_per_atom": 4, "magnetic_order": "antiferromagnetic"}, "notes_on_the_results": {"notes": ["By Löwdin's projections in the DFT code, Ir1's d orbitals hold 8.08 electrons, and dxy + dx²−y² − (dxz + dyz)/2 − dz² is −0.04, with z along the axis of Vzz; Ir2's d orbitals hold 8.12 electrons, and dxy + dx²−y² − (dxz + dyz)/2 − dz² is +0.04, with z along the axis of Vzz. These counts move charge from anions to cations, so they compare only between sites with like neighbours, and to about 0.03 electron. A positive imbalance makes Vzz more positive, but uneven p orbitals, which aren't counted, often outweigh it.", "The gradient at Ir1 and Ir2 is less sure than the known error says.", "At Ti, Co, Cu and Al, a coarser mesh of k-points may change the gradient by up to a quarter, or by 0.04 × 10²¹ V/m² where it is small.", "Where the asymmetry is near 1, Vzz's sign and axis say little."]}, "run_times": {"this_property": ["r²SCAN single point with electric field gradients (16 atoms, 864 k-points, spin-polarised): 3.1 min on 16 vCPUs (Intel Xeon).", "r²SCAN single point with electric field gradients on a coarser k-mesh as a check (16 atoms, 392 k-points, spin-polarised): 2.1 min on 4 vCPUs (Intel Xeon).", "r²SCAN single point (16 atoms, 384 k-points, spin-polarised): 59 s on 16 vCPUs (AMD EPYC).", "Together these used 75 vCPU-minutes."]}}